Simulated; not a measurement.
{"formula": "Li14Mn2S9", "space_group": "P-3", "property": "refractive index and optical absorption", "method": {"name": "r²SCAN by independent particles, moved to HSE06's gap, without excitons, local fields, phonons or spin–orbit coupling", "program": "dft", "known_error": "We have no test on magnets, and in our tests on 54 other crystals with direct gaps over 1.2 eV, it missed the refractive index measured below the gap by 3% on average."}, "notes": ["In a magnet one shift for all transitions is crude, and those within an ion's own shell, which colour many such crystals, are missing.", "The onsets share the error of HSE06's gap. In our tests on eight chalcogenides of divalent manganese, HSE06 missed the measured gap by 0.3 eV on average, and was about 1 eV too narrow in the one oxide.", "The remaining notes are on the crystal's structure and ground state.", "r²SCAN can choose the wrong magnetic order, or give one to a crystal that really has none."], "caution": "Some of these results are doubtful; see the notes after them.", "structure": {"cell": {"a": 7.04, "c": 9.873}, "sites": [["Li", "2c", 0, 0, 0.2511], ["Li", "6g", 0.0229, 0.3467, 0.0891], ["Li", "6g", 0.0386, 0.6773, 0.4111], ["Mn", "2d", "1/3", "2/3", 0.7441], ["S", "1a", 0, 0, 0], ["S", "2d", "1/3", "2/3", 0.986], ["S", "6g", 0.0258, 0.6883, 0.6616]], "relaxed_in": "r²SCAN", "starting_structure": "a calculated one from the Materials Project"}, "values": {"refractive_index_at_long_wavelengths": 1.95, "electronic_permittivity": 3.81, "refractive_index_at_589_nm": 2.01, "refractive_index_at_589_nm_by_polarisation": {"across c": 2.01, "along c": 2.0}, "birefringence_at_long_wavelengths": 0.006, "birefringence_at_589_nm": 0.007, "abbe_number": 25, "onset_of_direct_absorption_at_1_per_μm_eV": 4.14, "onset_above_band_gap_eV": 0.31, "onset_of_direct_absorption_at_10_per_μm_eV": 5.28, "direct_absorption_at_589_nm_per_μm": 0, "efficiency_of_an_ideal_solar_cell_0.5_μm_thick_by_direct_absorption_percent": 0.0}, "ground_state": {"method": "r²SCAN", "program": "dft", "energy_above_hull_meV_per_atom": 15, "magnetic_order": "antiferromagnetic"}, "notes_on_the_results": {"notes": ["Every transition is moved up by 0.97 eV, which makes the least direct gap 3.92 eV, as in HSE06. The band gap in HSE06 is 3.83 eV, and without phonons nothing is absorbed between the two.", "The transition across r²SCAN's least direct gap is forbidden or nearly so: its Kane energy 2|p|²/m is under 0.01 eV. The first transition at that point whose mean Kane energy is 1 eV or more lies 1.62 eV higher.", "The polarisations' onsets lie close together: their spread, from where one reaches 1 per μm to where all do, is 0.07 eV.", "Up to 11 eV, the mean ε₂, smoothed by 0.1 eV, has peaks of 0.46 at 4.5 eV, 4.1 at 5.9 eV and 7.5 at 8.1 eV.", "The order of its spins splits polarisations that the given structure makes alike, so the spread of the onsets is unsure, and the birefringence may owe something to that order.", "The remaining notes are on the crystal's structure and ground state.", "Without a U, the gap in r²SCAN of a compound with moments on an open d shell can be several times too narrow."]}, "run_times": {"this_property": ["HSE06 single point with band energies (50 atoms, 8 k-points, bands at 5 k-points, spin-polarised): 2.1 min on 32 vCPUs (Intel Xeon).", "r²SCAN single point with independent-particle optics (50 atoms, 72 k-points, 316 bands, k·p interpolation between the k-points, spin-polarised): 7.8 min on 16 vCPUs (Intel Xeon).", "r²SCAN single point with independent-particle optics (50 atoms, 72 k-points, 1 k-point for the optics, 104 empty bands, spin-polarised): 2.8 min on 16 vCPUs (Intel Xeon).", "Together these used 3.9 vCPU-hours."]}}